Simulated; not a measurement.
{"formula": "Zr3NiRhPdAl3", "space_group": "P-6", "property": "surface energy and work function", "of": {"face": "(1 1 -2 0)", "terminations": ["2 Al, with NiRhPd at 0.88 Å beneath it as cut", "Al, with Zr at 0.27 Å beneath it as cut"]}, "method": {"name": "r²SCAN on a slab", "program": "dft", "known_error": "In our r²SCAN tests, work functions were 0.2 eV too low on average and up to 0.7 (37 faces of 16 crystals), and five elements' mean surface energies within 21% of measurement; compounds' are untested."}, "notes": ["The slab has no spin, so any moment that Ni would take up at the face is left out.", "The surface stress is rough: in our test on one face of a metal, it went from 0.8 to 1.9 N/m with the mesh and the thickness.", "The cut breaks 23.5 Zr–Al (3.02 to 3.06 Å), 4.7 Pd–Al (2.74 Å), 4.7 Rh–Al (2.76 Å), 4.7 Zr–Pd (2.82 Å), 4.7 Zr–Rh (2.74 Å) and 2.4 Zr–Ni (2.87 Å) bonds per nm², for the two new faces together.", "The slab's two sides differ, so its energy and stress are their means, and any pair of numbers is in the order of the terminations.", "The slab is bare and stoichiometric. A learned potential (PET-OMat) chose its cut and starting positions, from which r²SCAN relaxed it, with its middle held. A reconstruction may have been missed, and no other thickness was tried."], "structure": {"cell": {"a": 7.152, "c": 3.432}, "sites": [["Zr", "3j", 0.0091, 0.4053, 0], ["Ni", "1a", 0, 0, 0], ["Rh", "1d", "1/3", "2/3", 0.5], ["Pd", "1f", "2/3", "1/3", 0.5], ["Al", "3k", 0.2468, 0.2442, 0.5]], "relaxed_in": "r²SCAN", "starting_structure": "a calculated one from the Open Quantum Materials Database", "slab": {"atoms": 27, "thickness_A": 10.7, "surface_cell": {"a": 3.43, "b": 12.39, "gamma": 90.0}}}, "values": {"mean_surface_energy_J_per_m2": 1.95, "work_function_eV": [4.27, 3.76], "mean_tensile_surface_stress_averaged_over_directions_N_per_m": 1.4, "outer_atoms_move_out_from_slab_middle_A": [{"Al": -0.16}, {"Al": -0.12}]}, "ground_state": {"method": "r²SCAN", "program": "dft", "energy_above_hull_meV_per_atom": 0, "magnetic_order": "none"}, "run_times": {"this_property": ["The learned potential PET-OMat, first guess at the structure, which DFT may not use (9 atoms): 8 s on 4 vCPUs (AMD EPYC).", "The learned potential PET-OMat, screening and relaxations of candidate slabs, 3 runs (at most 112 atoms): from 74 s (1 face) to 5.3 min (11 faces) on 16 vCPUs (AMD EPYC), summing to 7.9 min.", "r²SCAN relaxation in a fixed cell, 4 runs (cell with vacuum): from 79 s (27 atoms, 33 k-points, 6 steps) to 3.0 min (45 atoms, 25 k-points, 8 steps) on 16 vCPUs, summing to 7.5 min.", "r²SCAN single point, 8 runs: from 18 s (9 atoms, 1,408 k-points) to 2.4 min (45 atoms, 49 k-points, cell with vacuum) on 16 vCPUs, summing to 7.8 min.", "Together these used 6.2 vCPU-hours.", "These runs were for 4 cuts of its faces together."]}}